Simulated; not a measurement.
{"property": "hyperfine couplings of a paramagnetic defect, as ESR and ENDOR would see them", "host": "4H-SiC", "formula": "SiC", "defect": "Al on a site of Si next to B on a site of Si", "symbol": "Al_Si–B_Si", "charge": -1, "spin_S": "1/2", "lies_on": "the hexagonal site of Si and the quasi-cubic site of Si", "method": "Every coupling is calculated by DFT, and not measured, in the plane-wave PAW program VASP 6.6.1 (a patched build), with the tensors as in Szász, Hornos, Marsman and Gali (Phys. Rev. B 88, 075202). Each is under its method's name: the screened hybrid HSE06; DD-PBE0, an unscreened hybrid with a share of 1/ε∞ = 0.151 of exact exchange (with ε∞ from r²SCAN in our DFT code); the meta-GGA r²SCAN; or the GGA PBEsol. With less exact exchange a trapped carrier tends to spread further. The cell has 160 sites, on r²SCAN's lattice from our DFT code, with the Γ point alone, a cutoff of 400 eV and the PAW files Al_GW, B, C and Si_GW. The starting structure and the spin came from an earlier search over sites, shapes and spins, in r²SCAN and HSE06 in our DFT code. HSE06 relaxed it at that spin, aiming at forces under 0.05 eV/Å. Each method was then made self-consistent at that one structure and spin, from HSE06's orbitals. To show the one k-point's error, which is probably smaller in the hybrids, PBEsol was also run on a 2×2×2 Monkhorst–Pack mesh. The contact term includes VASP's perturbative term for the core's polarisation at B and C, which VASP finds with a GGA's potential in every method. It leaves out the frozen core's polarisation at Al and Si. The calculation is scalar-relativistic, with no spin–orbit coupling, and so has no g shift and no orbital term. It has no vibrations either. Nuclear spins, moments and abundances are from EasySpin's table, after Stone (IAEA INDC(NDS)-0658 and 0650).", "lab_check": "For nuclei other than transition-metal guests' own, the method passed its check against 73 measured couplings of 45 centres: HSE06's median error in a coupling's size was 7%, with 65 within 30%. DD-PBE0's was 7%, r²SCAN's 10% and PBEsol's 19%. HSE06's median error in 16 measured quadrupole couplings' sizes was 8%, and 58 of 71 centres had the point group of their source's model. Signs weren't checked, and many of the measured values were read from abstracts or from others' tables. Another 8 measured centres have no finished calculation.", "known_error": "In tests in HSE06 on a few centres, the largest coupling of the atom with the most spin changed by up to 7% in a cell twice as large (5 centres, in SiC, AlN, Si₃N₄ and HfO₂), by up to 3% with a higher cutoff and finer grids (9 centres), and by under 1% when relaxed further (10). In the first two of those tests, weaker couplings changed by up to 11% and 6%. All of those were at the Γ point. For five more centres in smaller cells of InGaZnO₄, In₂O₃ and ZnO, three of them at a mean-value point, the higher cutoff and finer grids changed none by over 4%. In narrower gaps the spin reaches further, and the errors are larger: for Se⁺ in Si, in PBEsol, 512 sites on a mesh changed the nearest Si's coupling by about 20%, and a weaker one by over a factor of two. Each PAW file was tested on a few small radicals or free ions, against all-electron X2C in PySCF in the same functional, with the coupling's operator by our own code. Each isotope below has VASP's error in a for the worst test with s-like spin, and for the worst with pure p or d spin, whose a comes from polarisation alone, where there was such a test. Those errors are percentages of the all-electron HSE06 value, and a positive one lies on the side away from zero. With p or d spin, much of r²SCAN's and PBEsol's difference from HSE06 in a is this error in the core's treatment, so b and the atoms' spins compare the functionals more fairly. The field gradients weren't tested in that way. Quadrupole couplings of B, Zn, Ga, Ge and In may be somewhat off. Searching 61 defects again, with three times the random moves, found a lower state at 7 of their 183 stable charges (4%).", "definitions": "Couplings are for H = S·A·I, with the state's whole spin S, and include the sign of the isotope's magnetic moment. The isotropic part a is the contact term. The axial part b is half of the dipolar principal value of largest size, so an axial tensor has a + 2b along its axis and a − b across it. At g = 2, 28.0 MHz splits a line by 1 mT. Vzz is the electric field gradient's principal value of largest size, and η is |Vxx − Vyy|/|Vzz|. In the methods other than HSE06, b and Vzz are from the principal values whose axes lie nearest to HSE06's. An atom's spin is the net spin, in electrons, of all the space that is nearer to it than to any other atom, so a vacancy's is shared among its neighbours. The parts by angular momentum are those within its PAW sphere, which misses much of a diffuse orbital and can take in some of a neighbour's. Places are in Å from the defect's middle. They and the axes are in the Cartesian frame of the primitive cell below. A small v is a vacancy.", "notes": ["The quadrupole coupling of Al may be somewhat too small, through its PAW file."], "structure_in_HSE06": {"in_words": "One Al lies on a 4-fold site of Si, with 4 C at 1.97 to 2.02 Å. One B lies 0.42 Å from a 4-fold site of Si, with 3 C at 1.60 to 1.66 Å. Those two atoms are 3.14 Å apart.", "atoms_as_element_x_y_z_spin": ["Al 0.00 1.07 1.15 0.01", "B 0.00 -1.07 -1.15 0.01", "C 0.00 -0.82 0.43 0.06", "C -1.42 -1.53 -1.87 0.03", "C 1.42 -1.52 -1.87 0.03", "C -1.62 2.04 0.58 0.00", "C 1.62 2.04 0.58 0.00", "C 0.00 1.10 3.17 0.00", "C 0.00 1.30 -1.96 0.62"]}, "spin_on_all_atoms_by_element": {"HSE06": {"Al": 0.01, "B": 0.01, "C": 0.94, "Si": 0.05}, "DD-PBE0": {"Al": 0.01, "B": 0.01, "C": 0.93, "Si": 0.06}, "r²SCAN": {"Al": 0.01, "B": 0.0, "C": 0.95, "Si": 0.04}, "PBEsol": {"Al": 0.01, "B": 0.01, "C": 0.9, "Si": 0.08}, "PBEsol on the mesh": {"Al": 0.01, "B": 0.01, "C": 0.89, "Si": 0.08}}, "isotopes": {"²⁷Al": {"I": "5/2", "γ/2π_MHz/T": 11.103, "Q_barn": 0.1466, "natural_abundance_percent": 100.0, "tests_on_radicals": {"with s-like spin": {"all_electron_a_in_HSE06_MHz": 640, "VASP's_error_percent": {"HSE06": -1, "r²SCAN": -5, "PBEsol": 0}}, "with pure p spin": {"all_electron_a_in_HSE06_MHz": -118, "VASP's_error_percent": {"HSE06": 4, "r²SCAN": 11, "PBEsol": -4}}, "VASP's_error_in_b_in_HSE06_percent": 0}}, "¹¹B": {"I": "3/2", "γ/2π_MHz/T": 13.663, "Q_barn": 0.04059, "natural_abundance_percent": 80.1, "tests_on_radicals": {"with s-like spin": {"all_electron_a_in_HSE06_MHz": 375, "VASP's_error_percent": {"HSE06": 1, "r²SCAN": 2, "PBEsol": 4}}, "with pure p spin": {"all_electron_a_in_HSE06_MHz": -22.0, "VASP's_error_percent": {"HSE06": 99, "r²SCAN": -81, "PBEsol": 5}}, "VASP's_error_in_b_in_HSE06_percent": 2}}, "¹³C": {"I": "1/2", "γ/2π_MHz/T": 10.708, "natural_abundance_percent": 1.07, "tests_on_radicals": {"with s-like spin": {"all_electron_a_in_HSE06_MHz": 288, "VASP's_error_percent": {"HSE06": 1, "r²SCAN": 9, "PBEsol": 5}}, "with pure p spin": {"all_electron_a_in_HSE06_MHz": 83.2, "VASP's_error_percent": {"HSE06": 5, "r²SCAN": 40, "PBEsol": 19}}, "VASP's_error_in_b_in_HSE06_percent": 3}}, "²⁹Si": {"I": "1/2", "γ/2π_MHz/T": -8.465, "natural_abundance_percent": 4.6832, "tests_on_radicals": {"with s-like spin": {"all_electron_a_in_HSE06_MHz": -416, "VASP's_error_percent": {"HSE06": 1, "r²SCAN": -5, "PBEsol": 2}}, "with pure p spin": {"all_electron_a_in_HSE06_MHz": -145, "VASP's_error_percent": {"HSE06": 3, "r²SCAN": -15, "PBEsol": 8}}, "VASP's_error_in_b_in_HSE06_percent": -1}}}, "about_the_shells": "No symmetry was imposed on the runs. The approximate point group has those of the crystal's operations that keep the nearby atoms within 0.07 Å (0.2 Å in a flexible network, if its bonds match), and the main spins and their couplings within 15%, in HSE06 or on a mesh if one was run. Spins and tensors are averaged over it, since the supercell and its k-point often have less symmetry than the defect. Where they split like nuclei by more than that, the group found is too low. A shell is the nuclei of one element that lie about as far from the defect's middle and whose principal values match within about 5% of the largest, by symmetry or by chance. Its values are their mean, and its place, neighbours and axis are those of one of them. Only the defect's own atoms, those with the most spin and the most strongly coupled are given, and none that lies nearly as close to the defect's image in the next cell. The values are for one frozen structure, whose spin can be gathered on fewer atoms than ESR finds. A real centre that hops or tunnels between like distortions shows their average, and one on another of the host's sites may differ.", "approximate_point_group": "Cs", "shells": [{"nucleus": "²⁷Al", "count": 1, "role": "the defect's own", "place_Å": "0.00 1.07 1.15", "from_the_nearest_atom_with_the_most_spin_Å": 3.13, "neighbours": "4 C at 1.97 to 2.02 Å", "spin_on_each_atom": {"HSE06": 0.006, "DD-PBE0": 0.007, "r²SCAN": 0.007, "PBEsol": 0.009, "PBEsol on the mesh": 0.011}, "spin_in_its_sphere_in_HSE06": {"p": 0.004, "d": 0.001}, "isotropic_a_MHz": {"PBEsol": 2.56, "PBEsol on the mesh": 5.07}, "axial_b_MHz": {"HSE06": 1.74, "DD-PBE0": 1.92, "r²SCAN": 1.8, "PBEsol": 2.27, "PBEsol on the mesh": 2.63}, "principal_values_in_HSE06_MHz": [6.34, 1.82, 0.43], "axis_of_b_in_HSE06": "0.00 0.96 0.26", "quadrupole_coupling_eQVzz/h_MHz": {"HSE06": -3.24, "DD-PBE0": -3.3, "r²SCAN": -3.22, "PBEsol": -3.39, "PBEsol on the mesh": -3.49}, "η_in_HSE06": 0.39}, {"nucleus": "¹¹B", "count": 1, "role": "the defect's own", "place_Å": "0.00 -1.07 -1.15", "from_the_nearest_atom_with_the_most_spin_Å": 2.5, "neighbours": "3 C at 1.60 to 1.66 Å", "spin_on_each_atom": {"HSE06": 0.008, "DD-PBE0": 0.007, "r²SCAN": 0.0, "PBEsol": 0.011, "PBEsol on the mesh": 0.013}, "spin_in_its_sphere_in_HSE06": {"s": -0.001, "p": -0.007}, "isotropic_a_MHz": {"HSE06": -1.38, "DD-PBE0": -0.26, "r²SCAN": -4.4, "PBEsol": 3.8, "PBEsol on the mesh": 2.6}, "core's_part_of_a_in_HSE06_MHz": 1.44, "axial_b_MHz": {"HSE06": 0.76, "DD-PBE0": 0.67, "r²SCAN": 0.55, "PBEsol": 0.63, "PBEsol on the mesh": 0.83}, "principal_values_in_HSE06_MHz": [-2.17, -2.1, 0.14], "axis_of_b_in_HSE06": "0.00 1.00 0.02", "quadrupole_coupling_eQVzz/h_MHz": {"HSE06": 3.84, "DD-PBE0": 3.74, "r²SCAN": 3.76, "PBEsol": 3.45, "PBEsol on the mesh": 3.46}, "η_in_HSE06": 0.17}, {"nucleus": "¹³C", "count": 1, "role": "the one with the most spin in HSE06", "place_Å": "0.00 1.30 -1.96", "neighbours": "3 Si at 1.86 Å", "spin_on_each_atom": {"HSE06": 0.622, "DD-PBE0": 0.589, "r²SCAN": 0.605, "PBEsol": 0.494, "PBEsol on the mesh": 0.501}, "spin_in_its_sphere_in_HSE06": {"s": 0.023, "p": 0.314}, "isotropic_a_MHz": {"HSE06": 88.5, "DD-PBE0": 79.4, "r²SCAN": 131, "PBEsol": 62.4, "PBEsol on the mesh": 64.3}, "core's_part_of_a_in_HSE06_MHz": -63.5, "axial_b_MHz": {"HSE06": 55.3, "DD-PBE0": 53.1, "r²SCAN": 55.6, "PBEsol": 44.1, "PBEsol on the mesh": 44.6}, "principal_values_in_HSE06_MHz": [199, 33.1, 33.1], "axis_of_b_in_HSE06": "0.00 0.95 -0.31"}, {"nucleus": "²⁹Si", "count": 2, "place_Å": "-1.57 2.02 -1.27", "from_the_nearest_atom_with_the_most_spin_Å": 1.86, "neighbours": "4 C at 1.85 to 1.90 Å", "spin_on_each_atom": {"HSE06": 0.007, "DD-PBE0": 0.007, "r²SCAN": 0.004, "PBEsol": 0.01, "PBEsol on the mesh": 0.01}, "spin_in_its_sphere_in_HSE06": {"s": -0.003, "p": -0.007, "d": 0.01}, "isotropic_a_MHz": {"HSE06": 28.2, "DD-PBE0": 25.4, "r²SCAN": 27.6, "PBEsol": 19.3, "PBEsol on the mesh": 19.0}, "axial_b_MHz": {"HSE06": 0.66, "DD-PBE0": 0.52, "r²SCAN": 0.55, "PBEsol": 0.17, "PBEsol on the mesh": 0.17}, "principal_values_in_HSE06_MHz": [29.5, 27.8, 27.3], "axis_of_b_in_HSE06": "0.00 0.94 -0.33"}, {"nucleus": "²⁹Si", "count": 1, "place_Å": "0.00 1.12 -3.81", "from_the_nearest_atom_with_the_most_spin_Å": 1.86, "neighbours": "4 C at 1.86 to 1.89 Å", "spin_on_each_atom": {"HSE06": 0.007, "DD-PBE0": 0.008, "r²SCAN": 0.004, "PBEsol": 0.01, "PBEsol on the mesh": 0.01}, "spin_in_its_sphere_in_HSE06": {"s": -0.003, "p": -0.007, "d": 0.01}, "isotropic_a_MHz": {"HSE06": 26.8, "DD-PBE0": 24.1, "r²SCAN": 26.3, "PBEsol": 18.4, "PBEsol on the mesh": 18.6}, "axial_b_MHz": {"HSE06": 0.68, "DD-PBE0": 0.53, "r²SCAN": 0.56, "PBEsol": 0.17, "PBEsol on the mesh": 0.17}, "principal_values_in_HSE06_MHz": [28.2, 26.3, 26.0], "axis_of_b_in_HSE06": "0.00 0.85 -0.53"}, {"nucleus": "¹³C", "count": 1, "place_Å": "0.00 -0.82 0.43", "from_the_nearest_atom_with_the_most_spin_Å": 3.19, "neighbours": "1 B at 1.60 Å, 2 Si at 1.86 to 1.87 Å and 1 Al at 2.02 Å", "spin_on_each_atom": {"HSE06": 0.057, "DD-PBE0": 0.06, "r²SCAN": 0.06, "PBEsol": 0.068, "PBEsol on the mesh": 0.075}, "spin_in_its_sphere_in_HSE06": {"s": 0.003, "p": 0.033}, "isotropic_a_MHz": {"HSE06": 14.6, "DD-PBE0": 13.6, "r²SCAN": 18.0, "PBEsol": 11.9, "PBEsol on the mesh": 12.6}, "core's_part_of_a_in_HSE06_MHz": -6.49, "axial_b_MHz": {"HSE06": 5.9, "DD-PBE0": 6.23, "r²SCAN": 6.3, "PBEsol": 6.75, "PBEsol on the mesh": 7.45}, "principal_values_in_HSE06_MHz": [26.4, 9.13, 8.34], "axis_of_b_in_HSE06": "0.00 0.95 -0.31"}, {"nucleus": "¹³C", "count": 2, "place_Å": "-1.55 3.80 -1.92", "from_the_nearest_atom_with_the_most_spin_Å": 2.94, "neighbours": "4 Si at 1.88 to 1.90 Å", "spin_on_each_atom": {"HSE06": 0.046, "DD-PBE0": 0.047, "r²SCAN": 0.048, "PBEsol": 0.051, "PBEsol on the mesh": 0.047}, "spin_in_its_sphere_in_HSE06": {"s": 0.003, "p": 0.027}, "isotropic_a_MHz": {"HSE06": 15.1, "DD-PBE0": 13.9, "r²SCAN": 18.0, "PBEsol": 11.7, "PBEsol on the mesh": 13.5}, "core's_part_of_a_in_HSE06_MHz": -5.36, "axial_b_MHz": {"HSE06": 5.11, "DD-PBE0": 5.29, "r²SCAN": 5.46, "PBEsol": 5.5, "PBEsol on the mesh": 4.95}, "principal_values_in_HSE06_MHz": [25.3, 10.1, 9.85], "axis_of_b_in_HSE06": "-0.27 0.95 -0.15"}, {"nucleus": "¹³C", "count": 1, "place_Å": "0.00 2.90 -4.44", "from_the_nearest_atom_with_the_most_spin_Å": 2.95, "neighbours": "4 Si at 1.88 to 1.89 Å", "spin_on_each_atom": {"HSE06": 0.036, "DD-PBE0": 0.037, "r²SCAN": 0.037, "PBEsol": 0.038, "PBEsol on the mesh": 0.04}, "spin_in_its_sphere_in_HSE06": {"s": 0.003, "p": 0.021}, "isotropic_a_MHz": {"HSE06": 13.5, "DD-PBE0": 12.3, "r²SCAN": 15.4, "PBEsol": 9.74, "PBEsol on the mesh": 10.9}, "core's_part_of_a_in_HSE06_MHz": -4.04, "axial_b_MHz": {"HSE06": 4.01, "DD-PBE0": 4.07, "r²SCAN": 4.21, "PBEsol": 4.04, "PBEsol on the mesh": 4.3}, "principal_values_in_HSE06_MHz": [21.5, 9.61, 9.34], "axis_of_b_in_HSE06": "0.00 0.80 -0.60"}], "agreement_between_methods": {"about": "Each is against HSE06. The overlap is 1 − Σ|s − s′|/Σ(|s| + |s′|) over all atoms, and is 1 where their spins are the same. The counts and the mean are over the shells above that have a principal value of 5 MHz or more in HSE06, and the mean is of the changes' sizes, in the principal value whose axis lies nearest to that of HSE06's largest.", "DD-PBE0": {"overlap_of_the_atoms'_spins": 0.97, "shells_with_the_same_sign_of_a": "7 of 7", "same_strongest_shell": true, "mean_change_in_the_largest_principal_value_percent": 6}, "r²SCAN": {"overlap_of_the_atoms'_spins": 0.96, "shells_with_the_same_sign_of_a": "7 of 7", "same_strongest_shell": true, "mean_change_in_the_largest_principal_value_percent": 12}, "PBEsol": {"overlap_of_the_atoms'_spins": 0.87, "shells_with_the_same_sign_of_a": "7 of 7", "same_strongest_shell": true, "mean_change_in_the_largest_principal_value_percent": 19}}, "host_crystal": {"space_group": "P6_3mc", "primitive_cell_Å": ["3.0779 0.0000 0.0000", "-1.5390 2.6655 0.0000", "0.0000 0.0000 10.0772"], "supercell_matrix": [[0, 4, 0], [2, -1, -1], [-5, -2, 0]], "nearest_image_Å": 12.3}, "run_times": ["a rough start in PBEsol or PBEsol+U, an HSE06 relaxation, and the couplings in HSE06 and then in the three other methods, and in PBEsol on a mesh, in VASP (160 atoms): 2,655 s on 16 vCPUs (Intel Xeon)."]}